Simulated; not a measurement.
{"formula": "LaMgB3O7", "space_group": "Cmme", "property": "surface energy and band edges", "of": {"face": "(2 2 1)", "termination": "half a plane of O, with B at 0.54 Å beneath it as cut"}, "method": {"name": "r²SCAN on a slab, with HSE06 for the band edges that are marked so", "program": "dft", "known_error": "In our tests on ten faces, ionisation energies were on average 0.4 eV off in HSE06 and 0.8 in r²SCAN, and up to 1.1 and 1.7 too low (MgO), and seven faces' affinities 0.3 and 0.4 eV off on average, and up to 0.9 and 1.2; the surface energy is untested."}, "notes": ["The band edges are the crystal's own, and leave out the face's states in the gap.", "The cut leaves half of one plane on each side, and a face that ends in a whole plane can have very different values.", "The slab is bare and stoichiometric. A learned potential (PET-OMat) chose its cut and starting positions, from which r²SCAN relaxed it, with its middle held. A reconstruction may have been missed.", "The remaining notes are on the crystal's structure and ground state.", "The gap in r²SCAN is typically 20 to 30% too narrow, by our tests."], "values": {"surface_energy_J_per_m2": 0.99, "ionisation_energy_eV": 7.27, "electron_affinity_eV": 2.35, "ionisation_energy_hse06_eV": 8.07, "electron_affinity_hse06_eV": 1.97, "gap_at_face_eV": 4.12, "filled_surface_states_above_valence_top_eV": 0.81, "tensile_surface_stress_averaged_over_directions_N_per_m": 1.0, "outer_atoms_move_out_from_slab_middle_A": {"O": -0.06}}, "structure": {"cell": {"a": 8.055, "b": 11.858, "c": 4.594}, "sites": [["La", "4e", 0.25, 0.25, 0], ["Mg", "4c", 0, 0, 0], ["B", "4b", 0.25, 0, 0.5], ["B", "8m", 0, 0.135, 0.4589], ["O", "4g", 0, 0.25, 0.3239], ["O", "8m", 0, 0.1385, 0.7629], ["O", "16o", 0.1476, 0.0755, 0.3158]], "relaxed_in": "r²SCAN", "starting_structure": "a guess, made by putting other elements into another crystal's structure, and relaxing or resizing it with learned potentials", "slab": {"atoms": 144, "thickness_A": 16.2, "surface_cell": {"a": 7.17, "b": 11.65, "gamma": 76.9}}}, "ground_state": {"method": "r²SCAN", "program": "dft", "energy_above_hull_meV_per_atom": 1, "magnetic_order": "none"}, "notes_on_the_results": {"notes": ["The cut breaks 9.8 La–O (2.50 to 2.66 Å), 4.9 B–O (1.48 to 1.53 Å) and 4.9 Mg–O (1.97 to 2.08 Å) bonds per nm², for the two new faces together."]}, "run_times": {"this_property": ["The learned potential PET-OMat, first guess at the structure, which DFT may not use (24 atoms): 8 s on 4 vCPUs (AMD EPYC).", "The learned potential PET-OMat, screening and relaxations of candidate slabs, 3 runs (at most 128 atoms): from 94 s (1 face) to 6.0 min (13 faces) on 16 vCPUs, summing to 10 min.", "r²SCAN relaxation in a fixed cell, 6 runs (cell with vacuum): from 36 s (48 atoms, 8 k-points, 8 steps) to 2.8 min (144 atoms, 6 k-points, 8 steps) on 16 vCPUs (Intel Xeon), summing to 8.8 min.", "r²SCAN single point, 8 runs (cell with vacuum): from 22 s (96 atoms, 4 k-points) to 99 s (144 atoms, 9 k-points) on 16 vCPUs (Intel Xeon), summing to 5.7 min.", "r²SCAN single point, 4 runs: from 9 s (24 atoms, 75 k-points) to 42 s (48 atoms, 6 k-points, cell with vacuum) on 4 vCPUs (Intel Xeon), summing to 83 s.", "r²SCAN single point with band energies, 3 runs (cell with vacuum): from 88 s (72 atoms, 15 k-points, bands at 22 k-points) to 3.1 min (144 atoms, 9 k-points, bands at 14 k-points) on 16 vCPUs (Intel Xeon), summing to 7.2 min.", "r²SCAN single point with band energies, 2 runs (24 atoms, bands at 1 k-point): 8 s (36 k-points) and 8 s (45 k-points) on 4 vCPUs (Intel Xeon).", "HSE06 single point with band energies (24 atoms, 36 k-points, bands at 3 k-points): 26 s on 16 vCPUs (Intel Xeon).", "HSE06 single point, 3 runs (cell with vacuum): from 80 s (48 atoms, 6 k-points) to 3.0 min (96 atoms, 4 k-points) on 16 vCPUs (Intel Xeon), summing to 7.0 min.", "Together these used 11 vCPU-hours.", "These runs were for 3 cuts of its faces together."]}}